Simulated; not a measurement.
{"formula": "Sc3ZrRu2", "space_group": "P4/mmm", "property": "orbital make-up of the electronic states", "method": {"name": "r²SCAN, with Löwdin's projections of the states", "program": "our DFT code", "known_error": "In our tests on 61 crystals, our DFT code and VASP agreed within 0.05 eV on a centre and 1 point on a share nine times in ten, but another choice of orbitals often changes a share by 10 to 60% of itself, and typically moves a centre by 0.1 eV, or by 0.3 for an early metal's d and 0.7 for a metal's p."}, "notes": ["Our DFT code projects the states on free atoms' orbitals, made orthogonal by Löwdin's method, and our own script averages over energy, so counts and shares are approximate.", "A shell's centre is the mean energy of the middle 80% of its filled states, over all its element's atoms, and its marks are the means around their 10% and 90% points. Its count includes its share of the bonds, so a formally empty shell has one too.", "Energies are from the Fermi level, and states are counted down to −12 eV, or −17 for Sc 3d and Zr 4d. A shell may have gaps between its marks, so its centre is a mean and needn't be a level. Weight in a distant band can pull a mark far out, and the centre too.", "Densities of states are of both spins, and are converged to about 5%, except beside narrow peaks and in dips. Those at the Fermi level are averaged over about 0.1 eV, so beside a steep edge they take in its tail.", "The rest of the states lies in shells that aren't named, such as most elements' outer s, or in no orbital, as between the atoms. Most metals' empty p shells aren't projected on, so their neighbours' counts and shares take in part of that weight.", "The d shell of Sc is wide enough to take in part of the neighbours' states, so its weight in the filled states and at the Fermi level can be too high."], "structure": {"cell": {"a": 3.216, "c": 10.963}, "sites": [["Sc", "1a", 0, 0, 0], ["Sc", "2g", 0, 0, 0.283], ["Zr", "1d", 0.5, 0.5, 0.5], ["Ru", "2h", 0.5, 0.5, 0.1492]], "relaxed_in": "r²SCAN", "starting_structure": "a calculated one from the Alexandria database"}, "values": {"filled_shells": {"Sc 3d": {"electrons_per_atom": 1.8, "centre_eV": -1.75, "lower_mark_eV": -3.1, "upper_mark_eV": -0.4}, "Zr 4d": {"electrons_per_atom": 3.2, "centre_eV": -0.96, "lower_mark_eV": -2.4, "upper_mark_eV": -0.2}, "Ru 4d": {"electrons_per_atom": 7.6, "centre_eV": -1.9, "lower_mark_eV": -3.1, "upper_mark_eV": -0.8}}, "states_at_the_fermi_level_per_eV_per_atom": 0.8, "mean_states_per_eV_per_atom_in_ranges_from_the_fermi_level": {"−1.5 to 0 eV": 1.25, "−0.3 to 0 eV": 0.83, "0 to 0.3 eV": 0.8, "0 to 1.5 eV": 0.66}, "shares_at_the_fermi_level_percent": {"Zr 4d": 37, "Sc 3d": 33, "Ru 4d": 11, "the rest": 19}, "states_at_the_fermi_level_per_eV_per_atom_of_its_element": {"Sc 3d": 0.53, "Zr 4d": 1.77, "Ru 4d": 0.28}}, "ground_state": {"method": "r²SCAN", "program": "our DFT code", "energy_above_hull_meV_per_atom": 96, "magnetic_order": "none"}, "notes_on_the_results": {"notes": ["Within 1.5 eV of the Fermi level the density of states, per eV and atom and averaged over about 0.1 eV, is highest (1.91) at −0.90 eV. It stays above half of that from −2.33 to −0.48 eV, which reaches beyond those 1.5 eV. Within 1.5 eV of the Fermi level it is lowest (0.41) at +0.90 eV."]}, "run_times": {"this_property": ["Our DFT code, r²SCAN single point with density of states (6 atoms, 484 k-points, 2,400-point k-mesh for the density of states): 25 s on 4 vCPUs (AMD EPYC)."]}}